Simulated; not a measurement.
{"formula": "Nd2US5", "space_group": "Pnma", "property": "infrared spectrum", "method": {"name": "r²SCAN+U (U = 1 eV on uranium), from the harmonic vibrations at Γ and the Born charges, with those charges from Berry phases, and with the electronic permittivity in PBEsol+U (U = 4 eV on uranium)", "program": "our DFT code", "known_error": "In our tests of r²SCAN on 200 measured infrared and Raman lines of 41 crystals, half of the frequencies were within 1.6% and nine in ten within 7%, soft ones worst, but no intensity was compared with a measurement; none of those tests used our PAW files with 4f in the core or was on a magnet or was in r²SCAN+U."}, "notes": ["By symmetry, the optical modes are 14Ag + 10B1g + 14B2g + 10B3g, seen in Raman spectra alone; 13B1u + 9B2u + 13B3u, seen in infrared spectra alone; and 10Au, seen in neither.", "Only a few kinds of bond are examined in naming a mode's motion, so it may also stretch others.", "The lines are at their harmonic, transverse frequencies. Stability away from Γ wasn't calculated. Intensities are areas, averaged over directions and for a mole of the formula as it's written. A relative one has the largest as 100, and is null where symmetry forbids the line. Brackets give the direction of the field that is absorbed. Only the main shares of the kinetic energy are given.", "The remaining notes are on the crystal's structure and ground state.", "Nd is calculated as trivalent, with its 4f electrons held in the core, so their moment and levels are left out. Its PAW file is pslibrary's, regenerated with an added f projector that was set by agreement with VASP.", "A partly filled 5f shell has several states in r²SCAN, and a calculation can end in one that is up to 0.1 eV per atom above the lowest, with another gap and another ranking of the magnetic orders.", "The ground state's moments on uranium are the spins alone, without the orbital moments that spin–orbit coupling brings. The real moments on uranium, and their order, may be quite different, or they may vanish.", "r²SCAN puts the filled 5f levels of uranium too high and the empty ones too low, so the real gap may be much wider than r²SCAN's.", "The ground state's band edges weren't searched for again with spin–orbit coupling, so its gap with that may be too wide. The ground state's two gaps alone don't show whether spin–orbit coupling has inverted the bands.", "With spin–orbit coupling a gap in r²SCAN is usually too narrow, unless the bands are inverted, so it needn't be nearer the real one than the gap without.", "The ground state's values with spin–orbit coupling are our DFT code's without it, plus the changes that VASP finds in r²SCAN, since our DFT code can't add it with our PAW files that hold 4f electrons in the core.", "r²SCAN can choose the wrong magnetic order, or give one to a crystal that really has none."], "caution": "Some of these results are doubtful; see the notes after them.", "values": {"infrared_active_lines": 35, "strongest_line_cm-1": 180, "its_intensity_km_per_mol": 707, "total_intensity_km_per_mol": 4438, "highest_polar_longitudinal_frequency_cm-1": 337, "lines": [{"frequency_cm-1": 60, "symmetry": "Ag", "relative_intensity": null, "raman_active": true, "kinetic_energy": "Nd 60%, U 29%"}, {"frequency_cm-1": 61, "symmetry": "Au", "relative_intensity": null, "raman_active": false, "kinetic_energy": "U 56%, Nd 30%"}, {"frequency_cm-1": 61, "symmetry": "B2g", "relative_intensity": null, "raman_active": true, "kinetic_energy": "U 84%"}, {"frequency_cm-1": 63, "symmetry": "B3g", "relative_intensity": null, "raman_active": true, "kinetic_energy": "Nd 85%"}, {"frequency_cm-1": 66, "symmetry": "B3u (∥ a)", "relative_intensity": 0, "raman_active": false, "kinetic_energy": "U 76%"}, {"frequency_cm-1": 66, "symmetry": "B1g", "relative_intensity": null, "raman_active": true, "kinetic_energy": "Nd 88%"}, {"frequency_cm-1": 67, "symmetry": "B1u (∥ c)", "relative_intensity": 1, "raman_active": false, "kinetic_energy": "U 55%, Nd 36%"}, {"frequency_cm-1": 68, "symmetry": "Au", "relative_intensity": null, "raman_active": false, "kinetic_energy": "Nd 69%, U 25%"}, {"frequency_cm-1": 75, "symmetry": "Ag", "relative_intensity": null, "raman_active": true, "kinetic_energy": "U 73%, Nd 21%"}, {"frequency_cm-1": 75, "symmetry": "B2u (∥ b)", "relative_intensity": 2, "raman_active": false, "kinetic_energy": "Nd 55%, U 41%"}, {"frequency_cm-1": 77, "symmetry": "B3g", "relative_intensity": null, "raman_active": true, "kinetic_energy": "Nd 69%, U 16%, S 15%"}, {"frequency_cm-1": 82, "symmetry": "Au", "relative_intensity": null, "raman_active": false, "kinetic_energy": "Nd 84%"}, {"frequency_cm-1": 83, "symmetry": "B2g", "relative_intensity": null, "raman_active": true, "kinetic_energy": "U 90%"}, {"frequency_cm-1": 86, "symmetry": "Ag", "relative_intensity": null, "raman_active": true, "kinetic_energy": "U 77%"}, {"frequency_cm-1": 88, "symmetry": "B2u (∥ b)", "relative_intensity": 0, "raman_active": false, "kinetic_energy": "Nd 89%"}, {"frequency_cm-1": 90, "symmetry": "B1g", "relative_intensity": null, "raman_active": true, "kinetic_energy": "Nd 94%"}, {"frequency_cm-1": 95, "symmetry": "B3g", "relative_intensity": null, "raman_active": true, "kinetic_energy": "Nd 68%, U 25%"}, {"frequency_cm-1": 96, "symmetry": "B1g", "relative_intensity": null, "raman_active": true, "kinetic_energy": "Nd 95%"}, {"frequency_cm-1": 97, "symmetry": "Au", "relative_intensity": null, "raman_active": false, "kinetic_energy": "Nd 94%"}, {"frequency_cm-1": 99, "symmetry": "B1u (∥ c)", "relative_intensity": 1, "raman_active": false, "kinetic_energy": "Nd 52%, U 44%"}, {"frequency_cm-1": 105, "symmetry": "B2g", "relative_intensity": null, "raman_active": true, "kinetic_energy": "Nd 78%, S 21%"}, {"frequency_cm-1": 106, "symmetry": "B1u (∥ c)", "relative_intensity": 1, "raman_active": false, "kinetic_energy": "Nd 56%, U 35%"}, {"frequency_cm-1": 108, "symmetry": "Ag", "relative_intensity": null, "raman_active": true, "kinetic_energy": "Nd 95%"}, {"frequency_cm-1": 109, "symmetry": "B3u (∥ a)", "relative_intensity": 0, "raman_active": false, "kinetic_energy": "U 55%, Nd 40%"}, {"frequency_cm-1": 114, "symmetry": "B2u (∥ b)", "relative_intensity": 2, "raman_active": false, "kinetic_energy": "Nd 94%"}, {"frequency_cm-1": 116, "symmetry": "B1g", "relative_intensity": null, "raman_active": true, "kinetic_energy": "U 86%"}, {"frequency_cm-1": 125, "symmetry": "B2g", "relative_intensity": null, "raman_active": true, "kinetic_energy": "Nd 91%"}, {"frequency_cm-1": 128, "symmetry": "B1u (∥ c)", "relative_intensity": 1, "raman_active": false, "kinetic_energy": "Nd 90%"}, {"frequency_cm-1": 129, "symmetry": "B3u (∥ a)", "relative_intensity": 3, "raman_active": false, "kinetic_energy": "Nd 82%"}, {"frequency_cm-1": 129, "symmetry": "Ag", "relative_intensity": null, "raman_active": true, "kinetic_energy": "Nd 88%"}, {"frequency_cm-1": 134, "symmetry": "B3g", "relative_intensity": null, "raman_active": true, "kinetic_energy": "Nd 46%, U 37%, S 16%"}, {"frequency_cm-1": 146, "symmetry": "B2g", "relative_intensity": null, "raman_active": true, "kinetic_energy": "Nd 91%"}, {"frequency_cm-1": 148, "symmetry": "Au", "relative_intensity": null, "raman_active": false, "kinetic_energy": "S 85%"}, {"frequency_cm-1": 154, "symmetry": "B1g", "relative_intensity": null, "raman_active": true, "kinetic_energy": "S 85%"}, {"frequency_cm-1": 157, "symmetry": "B3g", "relative_intensity": null, "raman_active": true, "kinetic_energy": "S 83%, Nd 17%"}, {"frequency_cm-1": 158, "symmetry": "B3u (∥ a)", "relative_intensity": 1, "raman_active": false, "kinetic_energy": "Nd 85%"}, {"frequency_cm-1": 165, "symmetry": "B2u (∥ b)", "relative_intensity": 37, "raman_active": false, "kinetic_energy": "S 94%"}, {"frequency_cm-1": 168, "symmetry": "Ag", "relative_intensity": null, "raman_active": true, "kinetic_energy": "S 91%"}, {"frequency_cm-1": 170, "symmetry": "B3u (∥ a)", "relative_intensity": 43, "raman_active": false, "kinetic_energy": "S 69%, Nd 17%"}, {"frequency_cm-1": 176, "symmetry": "B2g", "relative_intensity": null, "raman_active": true, "kinetic_energy": "S 91%"}, {"frequency_cm-1": 176, "symmetry": "B1u (∥ c)", "relative_intensity": 74, "raman_active": false, "kinetic_energy": "S 86%"}, {"frequency_cm-1": 177, "symmetry": "B3g", "relative_intensity": null, "raman_active": true, "kinetic_energy": "S 85%"}, {"frequency_cm-1": 180, "symmetry": "B3u (∥ a)", "relative_intensity": 100, "raman_active": false, "kinetic_energy": "S 85%"}, {"frequency_cm-1": 183, "symmetry": "B1g", "relative_intensity": null, "raman_active": true, "kinetic_energy": "S 100%"}, {"frequency_cm-1": 185, "symmetry": "B1u (∥ c)", "relative_intensity": 2, "raman_active": false, "kinetic_energy": "S 97%"}, {"frequency_cm-1": 186, "symmetry": "Ag", "relative_intensity": null, "raman_active": true, "kinetic_energy": "S 94%"}, {"frequency_cm-1": 186, "symmetry": "Au", "relative_intensity": null, "raman_active": false, "kinetic_energy": "S 97%"}, {"frequency_cm-1": 191, "symmetry": "B2g", "relative_intensity": null, "raman_active": true, "kinetic_energy": "S 91%"}, {"frequency_cm-1": 192, "symmetry": "B2u (∥ b)", "relative_intensity": 26, "raman_active": false, "kinetic_energy": "S 95%"}, {"frequency_cm-1": 196, "symmetry": "B2u (∥ b)", "relative_intensity": 75, "raman_active": false, "kinetic_energy": "S 92%"}, {"frequency_cm-1": 197, "symmetry": "B3g", "relative_intensity": null, "raman_active": true, "kinetic_energy": "S 93%"}, {"frequency_cm-1": 197, "symmetry": "Au", "relative_intensity": null, "raman_active": false, "kinetic_energy": "S 95%"}, {"frequency_cm-1": 201, "symmetry": "B3u (∥ a)", "relative_intensity": 15, "raman_active": false, "kinetic_energy": "S 95%"}, {"frequency_cm-1": 204, "symmetry": "B2u (∥ b)", "relative_intensity": 38, "raman_active": false, "kinetic_energy": "S 94%"}, {"frequency_cm-1": 207, "symmetry": "Ag", "relative_intensity": null, "raman_active": true, "kinetic_energy": "S 97%"}, {"frequency_cm-1": 208, "symmetry": "B1u (∥ c)", "relative_intensity": 65, "raman_active": false, "kinetic_energy": "S 89%", "motion": "stretches U–S"}, {"frequency_cm-1": 208, "symmetry": "B2g", "relative_intensity": null, "raman_active": true, "kinetic_energy": "S 97%", "motion": "stretches U–S"}, {"frequency_cm-1": 213, "symmetry": "Ag", "relative_intensity": null, "raman_active": true, "kinetic_energy": "S 95%", "motion": "stretches U–S"}, {"frequency_cm-1": 221, "symmetry": "Ag", "relative_intensity": null, "raman_active": true, "kinetic_energy": "S 99%", "motion": "stretches U–S"}, {"frequency_cm-1": 224, "symmetry": "B1u (∥ c)", "relative_intensity": 20, "raman_active": false, "kinetic_energy": "S 93%", "motion": "stretches U–S"}, {"frequency_cm-1": 224, "symmetry": "B1g", "relative_intensity": null, "raman_active": true, "kinetic_energy": "S 95%"}, {"frequency_cm-1": 225, "symmetry": "B3u (∥ a)", "relative_intensity": 19, "raman_active": false, "kinetic_energy": "S 93%", "motion": "stretches U–S"}, {"frequency_cm-1": 231, "symmetry": "B3u (∥ a)", "relative_intensity": 5, "raman_active": false, "kinetic_energy": "S 98%", "motion": "stretches U–S"}, {"frequency_cm-1": 233, "symmetry": "Au", "relative_intensity": null, "raman_active": false, "kinetic_energy": "S 96%"}, {"frequency_cm-1": 234, "symmetry": "B1u (∥ c)", "relative_intensity": 3, "raman_active": false, "kinetic_energy": "S 99%"}, {"frequency_cm-1": 237, "symmetry": "Ag", "relative_intensity": null, "raman_active": true, "kinetic_energy": "S 96%", "motion": "stretches U–S"}, {"frequency_cm-1": 238, "symmetry": "B2g", "relative_intensity": null, "raman_active": true, "kinetic_energy": "S 92%", "motion": "stretches U–S"}, {"frequency_cm-1": 238, "symmetry": "B1g", "relative_intensity": null, "raman_active": true, "kinetic_energy": "S 98%"}, {"frequency_cm-1": 240, "symmetry": "B1u (∥ c)", "relative_intensity": 5, "raman_active": false, "kinetic_energy": "S 98%", "motion": "stretches U–S"}, {"frequency_cm-1": 241, "symmetry": "B3g", "relative_intensity": null, "raman_active": true, "kinetic_energy": "S 97%"}, {"frequency_cm-1": 249, "symmetry": "B2g", "relative_intensity": null, "raman_active": true, "kinetic_energy": "S 95%"}, {"frequency_cm-1": 252, "symmetry": "B3u (∥ a)", "relative_intensity": 12, "raman_active": false, "kinetic_energy": "S 98%", "motion": "stretches U–S"}, {"frequency_cm-1": 256, "symmetry": "B1g", "relative_intensity": null, "raman_active": true, "kinetic_energy": "S 97%", "motion": "stretches U–S"}, {"frequency_cm-1": 259, "symmetry": "B2u (∥ b)", "relative_intensity": 32, "raman_active": false, "kinetic_energy": "S 95%", "motion": "stretches U–S"}, {"frequency_cm-1": 261, "symmetry": "Au", "relative_intensity": null, "raman_active": false, "kinetic_energy": "S 92%", "motion": "stretches U–S"}, {"frequency_cm-1": 263, "symmetry": "B3g", "relative_intensity": null, "raman_active": true, "kinetic_energy": "S 96%", "motion": "stretches U–S"}, {"frequency_cm-1": 266, "symmetry": "B2u (∥ b)", "relative_intensity": 22, "raman_active": false, "kinetic_energy": "S 95%", "motion": "stretches U–S"}, {"frequency_cm-1": 267, "symmetry": "B1u (∥ c)", "relative_intensity": 5, "raman_active": false, "kinetic_energy": "S 98%"}, {"frequency_cm-1": 274, "symmetry": "B2g", "relative_intensity": null, "raman_active": true, "kinetic_energy": "S 99%", "motion": "stretches U–S"}, {"frequency_cm-1": 274, "symmetry": "Ag", "relative_intensity": null, "raman_active": true, "kinetic_energy": "S 98%"}, {"frequency_cm-1": 280, "symmetry": "B3u (∥ a)", "relative_intensity": 4, "raman_active": false, "kinetic_energy": "S 95%", "motion": "stretches U–S"}, {"frequency_cm-1": 280, "symmetry": "Au", "relative_intensity": null, "raman_active": false, "kinetic_energy": "S 99%"}, {"frequency_cm-1": 282, "symmetry": "B2g", "relative_intensity": null, "raman_active": true, "kinetic_energy": "S 93%", "motion": "stretches U–S"}, {"frequency_cm-1": 291, "symmetry": "B3g", "relative_intensity": null, "raman_active": true, "kinetic_energy": "S 95%", "motion": "stretches U–S"}, {"frequency_cm-1": 294, "symmetry": "B2g", "relative_intensity": null, "raman_active": true, "kinetic_energy": "S 99%", "motion": "stretches U–S"}, {"frequency_cm-1": 299, "symmetry": "Ag", "relative_intensity": null, "raman_active": true, "kinetic_energy": "S 98%", "motion": "stretches U–S"}, {"frequency_cm-1": 304, "symmetry": "B3u (∥ a)", "relative_intensity": 3, "raman_active": false, "kinetic_energy": "S 100%"}, {"frequency_cm-1": 305, "symmetry": "B1g", "relative_intensity": null, "raman_active": true, "kinetic_energy": "S 94%", "motion": "stretches U–S"}, {"frequency_cm-1": 315, "symmetry": "B2g", "relative_intensity": null, "raman_active": true, "kinetic_energy": "S 98%", "motion": "stretches U–S"}, {"frequency_cm-1": 315, "symmetry": "B1u (∥ c)", "relative_intensity": 7, "raman_active": false, "kinetic_energy": "S 91%", "motion": "stretches U–S"}, {"frequency_cm-1": 327, "symmetry": "Ag", "relative_intensity": null, "raman_active": true, "kinetic_energy": "S 99%", "motion": "stretches U–S"}, {"frequency_cm-1": 329, "symmetry": "B3u (∥ a)", "relative_intensity": 0, "raman_active": false, "kinetic_energy": "S 99%", "motion": "stretches U–S"}, {"frequency_cm-1": 335, "symmetry": "B1u (∥ c)", "relative_intensity": 2, "raman_active": false, "kinetic_energy": "S 100%", "motion": "stretches U–S"}]}, "structure": {"cell": {"a": 11.917, "b": 8.148, "c": 7.543}, "sites": [["Nd", "8d", 0.177, 0, 0.0215], ["U", "4c", 0.0102, 0.25, 0.5726], ["S", "4c", 0.0009, 0.25, 0.9561], ["S", "4c", 0.1856, 0.25, 0.3297], ["S", "4c", 0.2861, 0.25, 0.8026], ["S", "8d", 0.0959, 0.5411, 0.661]], "relaxed_in": "r²SCAN", "starting_structure": "a calculated one from the Materials Project"}, "ground_state": {"method": "r²SCAN", "program": "our DFT code", "energy_above_hull_meV_per_atom": 0, "magnetic_order_without_4f_moments": "ferromagnetic", "kind_of_order_is_decided_in_this_method": false}, "notes_on_the_results": {"notes": ["In r²SCAN the gap is under 0.3 eV, so the crystal was relaxed again in r²SCAN+U, with a U of 1 eV on uranium. These results are for that crystal, and the structure that is given is the one from which it began. The new cell is 0.4% larger, and its gap on the k-mesh is 0.77 eV. HSE06 gave no electronic permittivity. One of its runs stopped before its end. So PBEsol stood in for HSE06, with a U of 4 eV on uranium. In our tests PBEsol+U's value was 8 to 34% above HSE06's in seven magnets, and 81% in one with a narrow gap, so it doesn't compare well with another crystal's in HSE06.", "The Born charges, as means over directions and each element's atoms, are 4.10 for Nd, 5.27 for U and −2.69 for S. A line's dipole needn't follow from the mean Born charges, since their principal values run from −3.38 to −1.87 for S.", "Spin–orbit coupling more than halves the gap in r²SCAN, so these values, which leave it out, may be far off.", "The remaining notes are on the crystal's structure and ground state.", "The magnetic order is undecided, since the lowest states are too close to rank with confidence.", "The gap depends on the order: in r²SCAN and on the same k-points, another state, with opposed spins and no net moment, has a gap that is 0.10 eV wider."]}, "run_times": {"this_property": ["Our DFT code, r²SCAN+U single point, 4 runs (32 atoms, spin-polarised): from 68 s (18 k-points) to 3.8 min (72 k-points) on 16 vCPUs (Intel Xeon), summing to 9.7 min.", "Our DFT code, r²SCAN+U search for the lowest filling of the orbitals (32 atoms, 4 k-points, spin-polarised, light settings): 1.7 min on 4 vCPUs (Intel Xeon).", "Our DFT code, r²SCAN+U relaxation (32 atoms, 24 k-points, spin-polarised, 6 steps): 5.2 min on 16 vCPUs (Intel Xeon).", "Our DFT code, r²SCAN+U single point with band energies, 2 runs (32 atoms, 72 k-points, spin-polarised): 55 s (bands at 4 k-points) and 3.6 min (bands at 66 k-points) on 16 vCPUs.", "Our DFT code, r²SCAN+U finite-difference Γ-point phonons with their ground state (32 atoms, 72 k-points, spin-polarised): 81 min on 16 vCPUs (AMD EPYC).", "Our DFT code, r²SCAN+U single point with Berry-phase polarisation (32 atoms, 100 k-points, spin-polarised): 3.2 min on 16 vCPUs (AMD EPYC).", "Our DFT code, r²SCAN+U single point with Berry-phase polarisation, 28 runs (32 atoms, 100 k-points, spin-polarised): 6.9 to 19 min each on 32 vCPUs (Intel Xeon), summing to 5.4 h.", "Our DFT code, HSE06 single point (32 atoms, 18 k-points, spin-polarised): 1.9 h on 16 vCPUs (Intel Xeon).", "Our DFT code, HSE06 DFPT permittivity and Born charges with their ground state, unfinished (32 atoms, 18 k-points, spin-polarised): 10 h on 32 vCPUs (Intel Xeon).", "Our DFT code, PBEsol+U single point, 2 runs (32 atoms, 18 k-points, spin-polarised): 2.5 to 3.8 min each on 4 vCPUs (Intel Xeon).", "Our DFT code, PBEsol+U single point (32 atoms, 72 k-points, spin-polarised): 61 s on 16 vCPUs (Intel Xeon).", "Our DFT code, PBEsol+U search for the lowest filling of the orbitals (32 atoms, 4 k-points, spin-polarised, light settings): 4.1 min on 4 vCPUs (Intel Xeon).", "Our DFT code, PBEsol+U single point with band energies, 2 runs (32 atoms, 72 k-points, spin-polarised): 25 s (bands at 5 k-points) and 55 s (bands at 60 k-points) on 16 vCPUs (AMD EPYC).", "Our DFT code, PBEsol+U DFPT permittivity and Born charges with their ground state (32 atoms, 36 k-points, 144-point k-mesh for the field's response in a reduced basis, spin-polarised): 8.0 min on 32 vCPUs (AMD EPYC).", "Together these used 556 vCPU-hours."]}}